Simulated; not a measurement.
{"formula": "NaClO2·3H2O", "space_group": "P-1", "property": "Bader charges", "method": {"name": "r²SCAN+rVV10, with Bader's analysis of the density", "program": "our DFT code", "known_error": "In our tests on over 100 crystals, our DFT code's and VASP's mean charges of an element differed by 0.01 e in the median, and by about 0.3 e at most, in perchlorates, where our DFT code's match a calculation with all the electrons."}, "notes": ["Sites are numbered by element in the order of the structure's list, and are given only where an element's atoms differ by 0.05 e or more.", "A Bader charge is not an oxidation state: in a salt it's usually smaller, and in an alloy it also counts how the atoms share the space.", "Our own script averages the atoms' charges, and gives any maximum of the density on a bond between two like atoms of a non-metal or metalloid to those atoms.", "The remaining notes are on the crystal's structure and ground state.", "The gap in r²SCAN+rVV10 is typically 20 to 30% too narrow, by our tests."], "values": {"mean_charges_e": {"Na": 0.89, "H": 0.62, "Cl": 0.98, "O": -1.12}, "charges_of_unlike_sites_e": {"O1": -1.27, "O2": -1.27, "O3": -0.89, "O4": -1.28, "O5": -0.9}, "mean_basin_volumes_Å3": {"Na": 8.1, "H": 1.8, "Cl": 21.3, "O": 17.8}}, "structure": {"cell": {"a": 5.301, "b": 6.348, "c": 8.625, "alpha": 72.03, "beta": 86.16, "gamma": 69.78}, "sites": [["Na", "2i", 0.2326, 0.0459, 0.1014], ["H", "2i", 0.0968, 0.9391, 0.6461], ["H", "2i", 0.124, 0.8143, 0.4342], ["H", "2i", 0.2005, 0.1832, 0.7591], ["H", "2i", 0.2392, 0.5952, 0.0684], ["H", "2i", 0.3125, 0.3778, 0.7615], ["H", "2i", 0.3601, 0.7253, 0.9153], ["Cl", "2i", 0.3904, 0.3264, 0.3766], ["O", "2i", 0.0114, 0.9111, 0.3352], ["O", "2i", 0.2153, 0.7517, 0.99], ["O", "2i", 0.3153, 0.663, 0.6243], ["O", "2i", 0.3211, 0.2172, 0.8217], ["O", "2i", 0.3219, 0.3168, 0.2053]], "relaxed_in": "r²SCAN+rVV10", "starting_structure": "a measured one from the Crystallography Open Database"}, "ground_state": {"method": "r²SCAN+rVV10", "program": "our DFT code", "energy_above_hull_meV_per_atom": 97, "magnetic_order": "none"}, "notes_on_the_results": {"notes": ["The remaining notes are on the crystal's structure and ground state.", "Its volume ends 8% smaller than in the measured structure from which it began. The calculation leaves out thermal and zero-point expansion."]}, "run_times": {"this_property": ["Our DFT code, r²SCAN+rVV10 single point with Bader charges (26 atoms, 168 k-points): 19 s on 16 vCPUs (AMD EPYC)."]}}